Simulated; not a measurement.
{"formula": "Sc4TaIr5", "space_group": "P4/mmm", "property": "Bader charges", "method": {"name": "r²SCAN, with Bader's analysis of the density", "program": "our DFT code", "known_error": "In our tests on over 100 crystals, our DFT code's and VASP's mean charges of an element differed by 0.01 e in the median, and by about 0.3 e at most, in perchlorates, where our DFT code's match a calculation with all the electrons."}, "notes": ["Sites are numbered by element in the order of the structure's list, and are given only where an element's atoms differ by 0.05 e or more.", "A Bader charge is not an oxidation state: in a salt it's usually smaller, and in an alloy it also counts how the atoms share the space.", "Our own script averages the atoms' charges, and gives any maximum of the density on a bond between two like atoms of a non-metal or metalloid to those atoms.", "Electrons between the atoms, as in an electride, count as an atom's unless the density has a maximum there.", "The values leave out spin–orbit coupling."], "caution": "The crystal's structure or ground state is in some doubt; see the notes after the results.", "structure": {"cell": {"a": 3.253, "c": 15.684}, "sites": [["Sc", "2g", 0, 0, 0.2007], ["Sc", "2g", 0, 0, 0.3998], ["Ta", "1a", 0, 0, 0], ["Ir", "1d", 0.5, 0.5, 0.5], ["Ir", "2h", 0.5, 0.5, 0.0942], ["Ir", "2h", 0.5, 0.5, 0.2983]], "relaxed_in": "r²SCAN", "starting_structure": "a calculated one from the Alexandria database"}, "values": {"mean_charges_e": {"Sc": 1.63, "Ta": 1.59, "Ir": -1.62}, "charges_of_unlike_sites_e": {"Ir1": -1.64, "Ir2": -1.57, "Ir3": -1.67}, "mean_basin_volumes_Å3": {"Sc": 9.5, "Ta": 12.5, "Ir": 23.1}}, "ground_state": {"method": "r²SCAN", "program": "our DFT code", "energy_above_hull_meV_per_atom": 69, "magnetic_order": "ferrimagnetic", "kind_of_order_is_decided_in_this_method": false}, "notes_on_the_results": {"notes": ["The remaining notes are on the crystal's structure and ground state.", "DFT often gives a metal weak moments that the real one lacks, so this one's may not be real."]}, "run_times": {"this_property": ["Our DFT code, r²SCAN single point with Bader charges (10 atoms, 512 k-points, spin-polarised): 81 s on 4 vCPUs (AMD EPYC)."]}}